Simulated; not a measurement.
{"formula": "CrNiPt14", "space_group": "P4/mmm", "property": "orbital make-up of the electronic states", "method": {"name": "r²SCAN, with Löwdin's projections of the states", "program": "our DFT code", "known_error": "In our tests on 61 crystals, our DFT code and VASP agreed within 0.05 eV on a centre and 1 point on a share nine times in ten, but another choice of orbitals often changes a share by 10 to 60% of itself, and typically moves a centre by 0.1 eV, or by 0.3 for an early metal's d and 0.7 for a metal's p."}, "notes": ["Our DFT code projects the states on free atoms' orbitals, made orthogonal by Löwdin's method, and our own script averages over energy, so counts and shares are approximate.", "A shell's centre is the mean energy of the middle 80% of its filled states, over all its element's atoms, and its marks are the means around their 10% and 90% points. Its count includes its share of the bonds, so a formally empty shell has one too.", "Energies are from the Fermi level, and states are counted down to −12 eV, or −17 for Cr 3d. A shell may have gaps between its marks, so its centre is a mean and needn't be a level. Weight in a distant band can pull a mark far out, and the centre too.", "Densities of states are of both spins, and are converged to about 5%, except beside narrow peaks and in dips. Those at the Fermi level are averaged over about 0.1 eV, so beside a steep edge they take in its tail.", "The rest of the states lies in shells that aren't named, such as most elements' outer s, or in no orbital, as between the atoms. Most metals' empty p shells aren't projected on, so their neighbours' counts and shares take in part of that weight.", "These states are calculated without spin–orbit coupling, which would split Pt 5d.", "The remaining notes are on the crystal's structure and ground state.", "r²SCAN puts the magnetic metals Cr, Fe and Co too low in energy beside many of their compounds, so one that has been made can seem unstable, most of all where that element is among its competing phases.", "r²SCAN can give a metal moments that are too large, or that the real one lacks, and can choose the wrong order."], "values": {"filled_shells": {"Cr 3d": {"electrons_per_atom": 4.9, "centre_eV": -2.23, "lower_mark_eV": -5.5, "upper_mark_eV": -0.4}, "Ni 3d": {"electrons_per_atom": 8.7, "centre_eV": -2.09, "lower_mark_eV": -4.3, "upper_mark_eV": -0.5}, "Pt 5d": {"electrons_per_atom": 8.9, "centre_eV": -3.49, "lower_mark_eV": -6.2, "upper_mark_eV": -0.7}}, "states_at_the_fermi_level_per_eV_per_atom": 1.35, "mean_states_per_eV_per_atom_in_ranges_from_the_fermi_level": {"−1.5 to 0 eV": 1.27, "−0.3 to 0 eV": 1.38, "0 to 0.3 eV": 1.13, "0 to 1.5 eV": 0.58}, "shares_at_the_fermi_level_percent": {"Pt 5d": 82, "Cr 3d": 7, "Ni 3d": 6, "the rest": 5}, "states_at_the_fermi_level_per_eV_per_atom_of_its_element": {"Cr 3d": 1.58, "Ni 3d": 1.35, "Pt 5d": 1.26}}, "structure": {"cell": {"a": 5.517, "c": 7.846}, "sites": [["Cr", "1a", 0, 0, 0], ["Ni", "1c", 0.5, 0.5, 0], ["Pt", "1b", 0, 0, 0.5], ["Pt", "1d", 0.5, 0.5, 0.5], ["Pt", "2e", 0, 0.5, 0.5], ["Pt", "2f", 0, 0.5, 0], ["Pt", "8r", 0.2503, 0.2503, 0.2414]], "relaxed_in": "r²SCAN", "starting_structure": "a calculated one from the Alexandria database"}, "ground_state": {"method": "r²SCAN", "program": "our DFT code", "energy_above_hull_meV_per_atom": 10, "magnetic_order": "antiferromagnetic"}, "notes_on_the_results": {"notes": ["Within 1.5 eV of the Fermi level the density of states, per eV and atom and averaged over about 0.1 eV, is highest (1.39) at −0.10 eV. Within 1.5 eV of the Fermi level it is lowest (0.23) at the upper end of that range."]}, "run_times": {"this_property": ["Our DFT code, r²SCAN single point with density of states (32 atoms, 147 k-points, 720-point k-mesh for the density of states, spin-polarised): 4.5 min on 16 vCPUs (Intel Xeon)."]}}